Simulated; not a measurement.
{"title": "Diffusion of O through hexagonal NbN, as an interstitial", "series": ["Light impurities in hexagonal NbN, between the sites", "O in conducting nitrides, between the sites"], "method": "Plane-wave PAW DFT in VASP 6.6.1, in a neutral periodic cell of the ideal crystal, of fixed size, with no spin–orbit coupling. The supercells have no spin, though PBEsol tested the guest's main structures for a moment. The learned potentials PET-OMat-S 1.0 and PET-MAD-S 1.6 proposed structures and shaped the optimiser's steps, and give none of the values. r²SCAN relaxed them with quicker settings: a coarse 2×2×2 k-mesh, a smearing of 0.2 eV, a cutoff of 400 eV, and softer PAW datasets, some with fewer semicore shells. Those also gave the guest's force constants, by central differences with the host held still. Its final energies are single points at 500 eV, with the recommended or harder datasets, on a 5×5×5 mesh in the coarse mesh's density (Harris's energy), extrapolated from a smearing of 0.1 eV to none. For those each structure was given any symmetry that it had within 0.1 Å, and stretched to those datasets' lattice, which was relaxed at 800 eV. r²SCAN+rVV10, PBEsol and RPBE gave single points at those structures on the coarse mesh, stretched to each one's own lattice (for r²SCAN+rVV10 only to first order, by the pressure), and take r²SCAN's correction for the mesh and its force constants. Each relaxed its own gases and elements.", "search": "Between them the potentials found 14 forms and tried 122 paths. r²SCAN's runs on those that could matter numbered 34 for single points, 1 for relaxations and 5 for searches for saddles. Each new saddle that converged was followed down to its ends. Twenty random cases were searched again, harder and from another seed but with the same potentials. They gave no path that was over 0.02 eV (1%) lower. The guest may push out a host atom that stays near, but the crystal has no other defect. In a real film, grain boundaries are often much faster than the lattice.", "definitions": "A migration barrier is the highest saddle of the lowest path found on which the guest can travel without end in those directions, over its lowest form. Directions are on the conventional cell's three axes. The diffusivity is a lone interstitial's, from harmonic transition-state theory for each hop found, summed over the crystal's network of them. It counts only the guest's own vibrations, and leaves out the host's, tunnelling, recrossing, expansion, melting and changes of phase. The theory fails where a barrier is under a few kT, and an error of 0.1 eV is 0.75 decades at 400 °C. The activation energy and D₀ are those of the tangent to ln D against 1/kT. The permeability is the interstitials' steady flux times a film's thickness, with 1 bar of each named gas on one side and no guest on the other. It assumes a dilute solution, surfaces in equilibrium with the gases, and that no compound of the guest forms, so under a reactive gas it's only a coefficient, to be scaled down to the guest's real activity. A relaxation volume is the defect's swelling of the crystal at a fixed shape: the rise in the cell's pressure times its volume, over the bulk modulus for an even scaling of the perfect crystal. A free crystal's can differ much where the crystal is anisotropic or its atoms shift under pressure, and a small one even in sign. The strain energy is roughly what the even swelling would release, and hasn't been taken off.", "known_errors": "The main method was set against measurements of B, C, N or O in compounds: 1 of its activation energies was off by 8% (0.17 eV too high). That had too few cases for a verdict. Any other quantity here is unchecked. In tests, a still finer mesh moved barriers by up to 0.04 eV (3%) in eight cases, harder datasets at 600 eV by up to 0.01 eV (1%) in six, and a self-consistent density by as much in five. The fine mesh's own correction can be 0.2 eV (about 10%), so the path that the coarse one chose may not be quite the lowest. The cell's size wasn't tested. Relaxation volumes come from the coarse mesh, and were up to 12% off for five interstitials, and probably about 20% for copper's vacancy, though one doubtful test gave 50%. A hop that seemed to lie well under the highest had only one single point, which can miss its top.", "doubts": ["Some of these results are doubtful; see the notes after them."], "host": {"name": "hexagonal NbN", "structure": "WC type", "space_group": "P-6m2 (187)", "r²SCAN lattice constants, Å": [2.952, 2.952, 2.875], "r²SCAN bulk modulus, under a uniform stretch with no relaxation, GPa": 333, "supercell": "128 sites, about 12 Å or more from their images", "formation energy, eV per atom": {"r²SCAN": -1.34, "r²SCAN+rVV10": -1.41, "PBEsol": -1.35, "RPBE": -0.97}, "r²SCAN mean Bader charges, e": {"Nb": 1.58, "N": -1.58}}, "traps": "In r²SCAN, the N vacancy binds this guest by 6.18 eV. In r²SCAN, the Nb vacancy binds this guest by 0.82 eV. With vacancies in equilibrium, r²SCAN has at most about 10^-12 of the guests as interstitials at 400 °C. So a measured diffusivity would be that much lower, unless the guest moves faster with vacancies, which wasn't calculated. Such traps lower the effective diffusivity, but not the steady permeation by interstitials.", "values": {"migration barrier along [0 0 1], eV": {"static": {"r²SCAN": 3.43, "r²SCAN+rVV10": 3.39, "PBEsol": 2.85, "RPBE": 3.02}, "with zero-point energies": {"r²SCAN": 3.39, "r²SCAN+rVV10": 3.35, "PBEsol": 2.8, "RPBE": 2.98}}, "migration barrier in all three dimensions, eV": {"static": {"r²SCAN": 4.16, "r²SCAN+rVV10": 4.15, "PBEsol": 3.68, "RPBE": 3.73}, "with zero-point energies": {"r²SCAN": 4.1, "r²SCAN+rVV10": 4.09, "PBEsol": 3.63, "RPBE": 3.67}}, "agreement": "r²SCAN, r²SCAN+rVV10, PBEsol and RPBE put the lowest static barrier from 2.85 to 3.43 eV, a spread of 17% of r²SCAN's value.", "diffusivity in the fastest direction": {"direction, in r²SCAN at 400 °C": "along [0 0 1]", "log₁₀ D, with D in m²/s": {"100 °C": {"r²SCAN": -52.1, "r²SCAN+rVV10": -51.5, "PBEsol": -44.2, "RPBE": -46.6}, "400 °C": {"r²SCAN": -31.5, "r²SCAN+rVV10": -31.2, "PBEsol": -27.1, "RPBE": -28.5}, "800 °C": {"r²SCAN": -22.0, "r²SCAN+rVV10": -21.8, "PBEsol": -19.2, "RPBE": -20.1}}, "activation energy at 400 °C, eV": {"r²SCAN": 3.42, "r²SCAN+rVV10": 3.38, "PBEsol": 2.83, "RPBE": 3.01}, "log₁₀ D₀ at 400 °C, with D₀ in m²/s": {"r²SCAN": -5.9, "r²SCAN+rVV10": -5.9, "PBEsol": -5.9, "RPBE": -5.9}}, "diffusivity in the slowest direction": {"direction, in r²SCAN at 400 °C": "within the (0 0 1) plane", "log₁₀ D, with D in m²/s": {"100 °C": {"r²SCAN": -61.4, "r²SCAN+rVV10": -61.3, "PBEsol": -55.1, "RPBE": -55.7}, "400 °C": {"r²SCAN": -36.6, "r²SCAN+rVV10": -36.5, "PBEsol": -33.0, "RPBE": -33.4}, "800 °C": {"r²SCAN": -25.0, "r²SCAN+rVV10": -25.0, "PBEsol": -22.8, "RPBE": -23.0}}, "activation energy at 400 °C, eV": {"r²SCAN": 4.14, "r²SCAN+rVV10": 4.13, "PBEsol": 3.67, "RPBE": 3.71}, "log₁₀ D₀ at 400 °C, with D₀ in m²/s": {"r²SCAN": -5.6, "r²SCAN+rVV10": -5.6, "PBEsol": -5.6, "RPBE": -5.6}}, "log₁₀ of the permeability in the fastest direction, in atoms m⁻¹ s⁻¹": {"under O₂": {"100 °C": {"r²SCAN": -31.3, "r²SCAN+rVV10": -29.5, "PBEsol": -26.3, "RPBE": -32.7}, "400 °C": {"r²SCAN": -9.4, "r²SCAN+rVV10": -8.5, "PBEsol": -6.7, "RPBE": -10.2}, "800 °C": {"r²SCAN": 0.7, "r²SCAN+rVV10": 1.3, "PBEsol": 2.4, "RPBE": 0.2}}, "under H₂O and H₂": {"100 °C": {"r²SCAN": -59.5, "r²SCAN+rVV10": -57.8, "PBEsol": -56.7, "RPBE": -59.4}, "400 °C": {"r²SCAN": -24.0, "r²SCAN+rVV10": -23.0, "PBEsol": -22.4, "RPBE": -23.9}, "800 °C": {"r²SCAN": -7.3, "r²SCAN+rVV10": -6.8, "PBEsol": -6.4, "RPBE": -7.3}}}}, "the lowest form, in r²SCAN": {"form": "The guest lies 1.72 Å from the nearest site, which is one of Nb.", "guest's nearest atoms' distances, Å": {"Nb": [1.88, 1.88, 1.88], "N": [2.38, 2.38, 2.38, 2.38, 2.38, 2.38]}, "guest's Bader charge, e": -1.12, "guest's Bader volume, Å³": 7.3, "quanta of the guest's vibrations, meV": [45, 106, 106], "relaxation volume, Å³": 10.1, "strain energy of the fixed cell, eV": 0.07, "atoms around the guest (x y z from it, Å)": "Nb -1.63 -0.94 0.00; Nb 1.63 -0.94 0.00; Nb 0.00 1.88 0.00; N -1.58 0.91 1.53; N -1.58 0.91 -1.53; N 1.58 0.91 1.53; N 1.58 0.91 -1.53; N 0.00 -1.82 1.53; N 0.00 -1.82 -1.53; Nb -1.49 -0.86 2.90; Nb -1.49 -0.86 -2.90; Nb 1.49 -0.86 2.90; Nb 1.49 -0.86 -2.90; Nb 0.00 1.72 2.90; Nb 0.00 1.72 -2.90; Nb -2.98 1.72 0.00; Nb 2.98 1.72 0.00; Nb 0.00 -3.44 0.00"}, "the highest saddle for travel along [0 0 1], in r²SCAN": {"on a hop in which": "the guest moves 2.9 Å", "form": "The guest lies 1.72 Å from the nearest site, which is one of N.", "guest's nearest atoms' distances, Å": {"N": [2.07, 2.07, 2.07], "Nb": [2.23, 2.23, 2.23, 2.23, 2.23, 2.23]}, "guest's Bader charge, e": -1.24, "guest's Bader volume, Å³": 7.5, "quanta of the guest's vibrations across the path, meV": [88, 88], "relaxation volume, Å³": 7.7, "strain energy of the fixed cell, eV": 0.04, "atoms around the guest (x y z from it, Å)": "N -1.79 1.03 0.00; N 1.79 1.03 0.00; N 0.00 -2.07 0.00; Nb -1.51 -0.87 1.39; Nb -1.51 -0.87 -1.39; Nb 1.51 -0.87 1.39; Nb 1.51 -0.87 -1.39; Nb 0.00 1.75 1.39; Nb 0.00 1.75 -1.39; N -1.50 0.86 2.87; N -1.50 0.86 -2.87; N 1.50 0.86 2.87; N 1.50 0.86 -2.87; N 0.00 -1.73 2.87; N 0.00 -1.73 -2.87; N 0.00 3.44 0.00; N 2.98 -1.72 0.00; N -2.98 -1.72 0.00"}, "the highest saddle for travel in all three dimensions, in r²SCAN": {"on a hop in which": "the guest moves 1.8 Å", "form": "The guest lies 1.11 Å from the nearest site, which is one of N.", "guest's nearest atoms' distances, Å": {"N": [1.67], "Nb": [1.95, 2.08]}, "guest's Bader charge, e": -1.01, "guest's Bader volume, Å³": 7.6, "quanta of the guest's vibrations across the path, meV": [64, 85], "relaxation volume, Å³": 9.8, "strain energy of the fixed cell, eV": 0.07, "atoms around the guest (x y z from it, Å)": "N 1.61 0.10 -0.42; Nb -0.64 1.38 1.22; Nb 1.09 -1.39 1.10; Nb -0.55 1.22 -1.77; N -2.16 0.41 -0.35; N -0.49 -2.31 -0.36; Nb 1.04 -1.40 -1.80; Nb -2.00 -1.35 1.10; N 1.01 0.38 2.55; Nb -1.99 -1.35 -1.78; N -0.52 2.94 -0.31; Nb 2.54 1.24 1.13; N -2.01 0.39 2.59; Nb 2.55 1.26 -1.82; N 1.00 0.36 -3.22; N -0.48 -2.20 2.55; N 2.53 -2.29 -0.33"}, "path": {"about": "These hops can be repeated without end, with any steps between forms that differ by under 0.35 Å, which are taken to have no barrier and aren't listed. Energies here are r²SCAN's with the quicker settings, which can be 0.1 eV or more off, over form A, which is the lowest. A form with no energy wasn't fully relaxed in DFT, and its shape may be a learned potential's.", "forms": {"A": {"energy, eV": 0.0, "form": "The guest lies 1.72 Å from the nearest site, which is one of Nb.", "guest's nearest atoms' distances, Å": {"Nb": [1.88, 1.88, 1.88], "N": [2.38, 2.38, 2.38, 2.38, 2.38, 2.38]}}}, "hops": [{"from": "A", "to": "A", "in which": "the guest moves 2.9 Å", "top, eV": 3.3}]}, "notes_on_the_results": {"doubts": ["So high a barrier has many rival paths, and may be too high."]}, "run_times": ["a perfect crystal, relaxed in r²SCAN in VASP, 3 runs (1 to 2 atoms): 56 to 270 s each on 32 vCPUs (AMD EPYC).", "a perfect crystal, relaxed in PBEsol in VASP, 2 runs (1 to 2 atoms): 43 to 106 s each on 32 vCPUs (AMD EPYC).", "a perfect crystal, relaxed in RPBE in VASP, 2 runs (1 to 2 atoms): 41 to 94 s each on 32 vCPUs (AMD EPYC).", "a perfect crystal, relaxed in r²SCAN+rVV10 in VASP, 2 runs (1 to 2 atoms): 102 to 156 s each on 32 vCPUs (AMD EPYC).", "a reference gas, relaxed in r²SCAN in VASP, with its vibrations, 4 runs (2 to 3 atoms): 197 to 478 s each on 16 vCPUs (AMD EPYC).", "a reference gas, relaxed in PBEsol in VASP, with its vibrations, 4 runs (2 to 3 atoms): 131 to 297 s each on 16 vCPUs (AMD EPYC, Intel Xeon).", "a reference gas, relaxed in RPBE in VASP, with its vibrations, 4 runs (2 to 3 atoms): 90 to 297 s each on 16 vCPUs (AMD EPYC, Intel Xeon).", "a reference gas, relaxed in r²SCAN+rVV10 in VASP, with its vibrations, 4 runs (2 to 3 atoms): 550 to 1,448 s each on 16 vCPUs (AMD EPYC).", "single points in r²SCAN and r²SCAN+rVV10 in VASP, with Bader charges by critic2, and r²SCAN's levels on the fine mesh, 4 runs (128 to 129 atoms): 3,508 to 9,518 s each on 32 vCPUs (AMD EPYC).", "a PBEsol single point in VASP, on the coarse mesh, 4 runs (128 to 129 atoms): 967 to 1,120 s each on 16 vCPUs (AMD EPYC, Intel Xeon).", "a RPBE single point in VASP, on the coarse mesh, 4 runs (128 to 129 atoms): 1,156 to 2,000 s each on 16 vCPUs (AMD EPYC, Intel Xeon).", "a search for forms and paths with the learned potential PET-OMat-S 1.0, which only proposes structures (129 atoms): 2,127 s on 8 vCPUs (AMD EPYC).", "a search for forms and paths with the learned potential PET-MAD-S 1.6, which only proposes structures (129 atoms): 1,653 s on 8 vCPUs (AMD EPYC).", "the choice of the next runs, with any further paths from the learned potential PET-OMat-S 1.0, 7 runs: 2 to 4 s each on 4 vCPUs (AMD EPYC, Intel Xeon).", "a r²SCAN single point in VASP, to screen a proposed structure, 34 runs (129 atoms): 607 to 1,378 s each on 16 vCPUs (AMD EPYC, Intel Xeon).", "a r²SCAN relaxation in VASP, with the guest's force constants (129 atoms): 2,916 s on 32 vCPUs (Intel Xeon).", "a r²SCAN search for a saddle in VASP, with the guest's force constants and a descent to its ends, 4 runs (129 atoms): 4,447 to 7,849 s each on 32 vCPUs (AMD EPYC, Intel Xeon).", "a r²SCAN search for a saddle in VASP, from an elastic band, with the guest's force constants and a descent to its ends (129 atoms): 26,390 s on 32 vCPUs (AMD EPYC).", "PBEsol single points in VASP, with and without spin, 2 runs (129 atoms): 2,110 to 3,031 s each on 16 vCPUs (AMD EPYC, Intel Xeon)."]}